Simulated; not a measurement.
{"formula": "C9H20Cl2O4Ti", "space_group": "P-1", "property": "refractive index and optical absorption", "method": {"name": "r²SCAN+rVV10 by independent particles, moved to HSE06's gap, without excitons, local fields, phonons or spin–orbit coupling", "program": "dft", "known_error": "In our tests on three crystals of molecules or rare-gas atoms the refractive index was 6 to 9% too high, partly because their relaxed cells are denser than the measured ones."}, "notes": ["The onsets rest on HSE06's gap, which is too narrow in such crystals, and leave out excitons, which lower a real edge and so take back much of that error, or reverse it. In our two tests, that gap lay 0.3 and 0.4 eV above the measured edge of absorption.", "Coordinates of k are in the reciprocal axes of the conventional cell.", "The remaining notes are on the crystal's structure and ground state.", "In a crystal of molecules, the gap in r²SCAN+rVV10 was typically 35 to 45% narrower than by G₀W₀ in our tests."], "caution": "Some of these results are doubtful; see the notes after them.", "structure": {"cell": {"a": 7.694, "b": 9.483, "c": 10.407, "alpha": 71.59, "beta": 81.88, "gamma": 68.04}, "sites": [["Ti", "2i", 0.0789, 0.1215, 0.3911], ["H", "2i", 0.0744, 0.7156, 0.3736], ["H", "2i", 0.082, 0.1267, 0.9186], ["H", "2i", 0.0697, 0.6298, 0.9641], ["H", "2i", 0.1203, 0.8868, 0.8835], ["H", "2i", 0.1395, 0.8639, 0.2435], ["H", "2i", 0.1242, 0.2843, 0.7887], ["H", "2i", 0.1478, 0.4724, 0.1137], ["H", "2i", 0.2492, 0.7061, 0.7461], ["H", "2i", 0.2517, 0.3809, 0.9039], ["H", "2i", 0.2646, 0.6103, 0.0505], ["H", "2i", 0.2759, 0.2444, 0.5809], ["H", "2i", 0.3142, 0.1117, 0.8633], ["H", "2i", 0.3548, 0.85, 0.8174], ["H", "2i", 0.3371, 0.4968, 0.4527], ["H", "2i", 0.3555, 0.3783, 0.3467], ["H", "2i", 0.3752, 0.6451, 0.2128], ["H", "2i", 0.4411, 0.0481, 0.6383], ["H", "2i", 0.4439, 0.3501, 0.9986], ["H", "2i", 0.4215, 0.3999, 0.698], ["H", "2i", 0.4492, 0.6588, 0.5587], ["C", "2i", 0.042, 0.8434, 0.3285], ["C", "2i", 0.1583, 0.0807, 0.7222], ["C", "2i", 0.1703, 0.1554, 0.8296], ["C", "2i", 0.2069, 0.9039, 0.7907], ["C", "2i", 0.1936, 0.5451, 0.0214], ["C", "2i", 0.2965, 0.1177, 0.607], ["C", "2i", 0.3242, 0.4409, 0.9392], ["C", "2i", 0.4312, 0.434, 0.3839], ["C", "2i", 0.4947, 0.5479, 0.2676], ["O", "2i", 0.0728, 0.9052, 0.4288], ["O", "2i", 0.1757, 0.8215, 0.7066], ["O", "2i", 0.2688, 0.0869, 0.4894], ["O", "2i", 0.394, 0.5376, 0.8243], ["Cl", "2i", 0.0324, 0.6049, 0.6424], ["Cl", "2i", 0.2453, 0.111, 0.1885]], "relaxed_in": "r²SCAN+rVV10", "starting_structure": "a measured one from the Crystallography Open Database"}, "values": {"refractive_index_at_long_wavelengths": 1.66, "electronic_permittivity": 2.77, "refractive_index_at_589_nm": 1.69, "refractive_index_at_589_nm_by_polarisation": {"nearly perpendicular to the bc plane": 1.66, "at 38° from b": 1.68, "at 20° from c": 1.74}, "birefringence_at_long_wavelengths": 0.074, "birefringence_at_589_nm": 0.082, "abbe_number": 32, "onset_of_direct_absorption_at_1_per_μm_eV": 4.19, "onset_above_band_gap_eV": 0.01, "onset_of_direct_absorption_at_10_per_μm_eV": 4.72, "direct_absorption_at_589_nm_per_μm": 0, "efficiency_of_an_ideal_solar_cell_0.5_μm_thick_by_direct_absorption_percent": 0.0}, "ground_state": {"method": "r²SCAN+rVV10", "program": "dft", "energy_above_hull_meV_per_atom": 107, "magnetic_order": "none"}, "notes_on_the_results": {"notes": ["Every transition is moved up by 1.20 eV, which makes the least direct gap 4.18 eV, as in HSE06. That is also its band gap.", "The transition across r²SCAN+rVV10's least direct gap, at the zone-boundary point k = (0, 0, 0.5), is weak: its Kane energy 2|p|²/m is 0.02 eV, as a mean over polarisations. No transition at that point up to 3.0 eV higher has a mean Kane energy of 1 eV.", "Some polarisation reaches 1 per μm at 4.18 eV, but from 4.31 to 4.48 eV none does, and only at 4.67 eV do they all. The first polarisation lies at 36° from c and the last at 44° from b, 58° apart. In between, the strongest absorption falls back to 0.49 per μm, at 4.41 eV.", "Up to 11 eV, the mean ε₂, smoothed by 0.1 eV, has 6 peaks, of which the lowest in energy and the most prominent are 2.0 at 5.0 eV, 1.5 at 5.7 eV, 1.6 at 7.6 eV and 1.6 at 8.3 eV.", "A weaker band lies below the main absorption, and the onset at 1 per μm may be either's.", "The remaining notes are on the crystal's structure and ground state.", "Its volume ends 5% smaller than in the measured structure from which it began. The calculation leaves out thermal and zero-point expansion."]}, "run_times": {"this_property": ["HSE06 single point with band energies (72 atoms, 18 k-points, bands at 6 k-points): 73 s on 32 vCPUs (Intel Xeon).", "r²SCAN+rVV10 single point with independent-particle optics (72 atoms, 36 k-points, 283 bands, k·p interpolation between the k-points): 51 s on 16 vCPUs (AMD EPYC).", "r²SCAN+rVV10 single point with independent-particle optics (72 atoms, 36 k-points, 1 k-point for the optics, 109 empty bands): 40 s on 16 vCPUs (AMD EPYC).", "Together these used 63 vCPU-minutes."]}}